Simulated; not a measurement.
{"material": "amorphous SiO₂/largely crystalline HfO₂ with an oxide layer of 50% Ag and 50% Dy", "family": "dipole layers between amorphous silica and largely crystalline hafnia", "design": {"dopant": "Ag", "codopant": "Dy", "share": 50}, "added_cations_1e14_per_cm2": {"Ag": 3.63, "Dy": 3.63}, "method": "Learned potentials made this structure. NEP89 quenched the two films, and PET-MAD relaxed them, and then, with every mass set to 25 u, melted the middle of the stack at 5000 K, held it at 3200 K for 4.5 ps, cooled it to 1400 K in 9 ps and then to 100 K, and relaxed it. r²SCAN in our DFT code at 500 eV (PAW, Γ point, dipole correction) then relaxed it for up to 12 steps, towards 0.12 eV/Å. Atoms tagged 0 stayed where the potentials put them, and those tagged 2 moved as one body. The undoped stacks' and crystalline oxides' values were calculated beforehand in our DFT code, with the same PAW files. A threshold shift is the vacuum step of a blank, which is the same stack with a layer of HfO₂, less this stack's. The learned potential is poor for open 4f shells, so it melted Y in place of Dy, and only the DFT relaxation tells the two apart. There Dy is trivalent, with its 4f electrons held in the core, so their levels are left out of the gap.", "check_against_measurements": "This method missed its check: for six elements, differences between mean shifts were 0.32 V off, where 0.25 was allowed and predicting no change gives 0.44. That supports a large change's direction, and not its size. The other quantities are unchecked. No measured shift was compared for Ag. Measured with Dy alone, in other stacks: about −0.25 V from a 1 nm cap, of which an unknown share reached the interface (Van Elshocht et al., Journal of Vacuum Science and Technology B 27, 209, 2009).", "limits": "There is no silicon channel, gate metal or fixed charge, and the layer was put at the interface by hand. The potentials have no explicit long-range electrostatics. PET-MAD's energies favour large dipoles more than r²SCAN's do, so it probably exaggerates differences between layers. The slab's free faces can set its gap. The melt's height is fixed by an assumed volume for each oxide, which the added thickness mostly repeats.", "note": "This is one small glass. Its step scatters from glass to glass by 0.6 to 1.2 V, depending on the layer, so only the mean of many is a prediction. A state's shares are as our DFT code divides it among the atoms, and another division would give other shares.", "caution": "Some of these results are doubtful; see the notes after them.", "zero_of_the_shifts": "The blank only adds HfO₂ to HfO₂, which should shift nothing, yet its vacuum step lies 0.26 ± 0.05 V from that of the stack with no layer, for an unknown cause. So the zero of these shifts is unsure by about that much, and those from the blank were mostly more negative than the measured ones.", "threshold_shift_of_all_cells_V": {"mean": -0.834, "standard_error": 0.084, "cells": 120, "mean_from_the_stack_with_no_layer": -0.566}, "r2SCAN": {"vacuum_step_hafnia_less_silica_eV": -1.222, "slab_gap_eV": 2.624, "highest_filled_state_shares": {"O": 0.48, "Si": 0.01, "Hf": 0.02, "Dy": 0.0, "Ag": 0.49}, "lowest_empty_state_shares": {"O": 0.4, "Si": 0.03, "Hf": 0.03, "Dy": 0.0, "Ag": 0.54}, "threshold_shift_V": -0.404, "largest_force_left_eV_per_angstrom": 0.118, "dopants": {"Ag": {"effective_coordination_number": 3.06, "oxygen_bond_angstrom": 2.338, "share_of_its_oxygens_on_Si": 0.73, "share_of_its_oxygens_on_Hf": 0.36}, "Dy": {"effective_coordination_number": 5.75, "oxygen_bond_angstrom": 2.276, "share_of_its_oxygens_on_Si": 0.3, "share_of_its_oxygens_on_Hf": 0.75}}, "Si_O_Si_bridges": 44, "oxygens_on_one_Si": 9, "O_O_bonds": 0}, "structure_from_the_learned_potentials": {"cell_angstrom": [10.5, 10.5, 29.0], "elements": "O Si O O O O O O O O O O O Si Si Si O O Si Si O O O O Si Si O Si Si O Si O Si O O O O Si O Si Si O O O Si O O O O O Si O O O O O O O Si O Si O Si O O Si Si Si Si O O O O Hf O O O Hf O O O Hf O O Hf O O Hf Hf O O Hf O O O O Hf O O O O Hf Hf O Hf O Hf Hf O Hf O O O Hf O O Hf O O Hf O O O Hf Hf O Hf O O O O Hf Hf O O Hf O O O O O Hf O O O Dy O Ag Ag O Ag O Ag Dy Dy Dy O O O O", "tags": "1001100011101111001100100000111001101100011111010110100111100001110011001211212221112211222111111221212222212112122211212211211122122112211122211111111111111111", "positions_angstrom": [[7.565, 8.836, 12.12], [8.002, 7.991, 6.159], [7.133, 3.147, 7.53], [7.929, 6.522, 9.57], [1.24, 4.34, 10.176], [8.863, 3.274, 5.622], [6.727, 7.056, 5.772], [1.797, 2.548, 8.609], [9.889, 7.777, 12.901], [3.431, 4.233, 16.596], [4.663, 4.318, 12.832], [3.029, 1.208, 6.695], [9.864, 10.252, 12.17], [5.978, 9.249, 12.146], [10.207, 1.328, 12.065], [2.817, 8.138, 14.61], [7.755, 9.486, 5.497], [6.931, 1.698, 5.273], [5.235, 4.386, 11.343], [3.552, 7.631, 11.691], [6.109, 5.636, 7.905], [7.339, 0.576, 7.633], [0.35, 1.668, 10.606], [2.779, 5.827, 8.511], [5.842, 5.8, 6.318], [6.678, 1.872, 8.4], [9.803, 2.257, 8.078], [6.895, 0.259, 6.075], [4.692, 9.076, 9.609], [5.594, 1.843, 18.002], [10.356, 7.858, 14.519], [10.271, 7.116, 8.29], [10.006, 3.238, 6.759], [5.12, 7.825, 12.148], [6.722, 3.666, 11.411], [5.298, 10.439, 6.077], [5.682, 5.763, 10.608], [8.024, 2.881, 10.849], [10.113, 4.796, 7.205], [2.876, 5.554, 6.911], [8.895, 7.682, 8.948], [7.308, 1.83, 9.859], [8.708, 2.084, 12.122], [5.582, 9.931, 10.682], [9.144, 8.855, 11.861], [0.623, 1.807, 13.273], [8.03, 8.326, 7.744], [3.967, 3.992, 10.317], [1.516, 6.285, 6.326], [2.907, 6.198, 11.179], [9.024, 10.262, 16.071], [4.183, 9.732, 8.243], [5.678, 10.175, 13.399], [0.881, 2.665, 6.11], [4.234, 6.1, 6.187], [9.396, 8.485, 10.281], [2.767, 8.18, 12.978], [3.358, 8.58, 10.389], [2.747, 5.059, 9.975], [3.01, 3.944, 6.717], [10.464, 6.344, 6.866], [6.355, 4.455, 5.503], [4.367, 0.51, 7.28], [9.294, 3.661, 10.159], [10.337, 0.669, 15.969], [6.313, 6.421, 9.3], [2.219, 2.569, 7.029], [7.271, 3.165, 5.917], [0.301, 2.8, 9.421], [5.627, 7.852, 9.127], [9.401, 7.14, 5.86], [5.075, 1.674, 8.183], [7.291, 7.163, 20.077], [9.065, 10.006, 23.299], [3.776, 7.123, 19.974], [9.274, 8.758, 15.348], [5.565, 8.543, 21.906], [9.062, 5.807, 19.566], [2.065, 0.766, 21.719], [2.066, 3.291, 21.907], [7.315, 0.8, 23.675], [7.26, 8.371, 18.399], [3.038, 6.606, 15.067], [8.91, 4.382, 18.014], [7.314, 7.424, 22.195], [3.813, 6.05, 23.667], [0.063, 6.357, 15.102], [2.072, 0.479, 19.481], [2.065, 10.008, 23.3], [3.816, 8.858, 23.727], [9.063, 0.76, 21.716], [5.532, 0.478, 19.546], [8.853, 9.735, 17.675], [7.314, 9.845, 19.799], [0.29, 1.885, 20.037], [5.663, 4.335, 18.158], [7.277, 3.191, 18.576], [3.815, 0.8, 23.67], [2.065, 8.541, 21.908], [6.237, 3.641, 15.198], [5.566, 6.017, 21.714], [3.953, 3.123, 18.251], [3.815, 2.175, 22.2], [9.065, 3.286, 21.911], [5.565, 4.759, 23.296], [7.312, 3.61, 23.725], [3.813, 7.426, 22.197], [0.111, 3.05, 18.292], [7.314, 8.858, 23.722], [4.335, 3.707, 14.754], [3.862, 1.903, 20.004], [0.316, 3.607, 23.725], [0.318, 7.138, 20.014], [5.566, 10.009, 23.299], [9.066, 8.537, 21.907], [0.312, 6.048, 23.675], [9.061, 0.485, 19.625], [0.604, 3.659, 16.446], [9.068, 6.01, 21.714], [2.054, 5.936, 19.629], [2.059, 6.014, 21.717], [3.816, 3.609, 23.725], [0.448, 4.631, 19.482], [1.706, 5.321, 15.861], [0.314, 7.421, 22.201], [7.342, 4.655, 19.976], [5.53, 5.796, 19.581], [3.82, 9.047, 15.512], [0.316, 8.857, 23.727], [7.314, 6.051, 23.667], [7.255, 1.888, 20.105], [2.064, 4.758, 23.298], [7.314, 2.173, 22.201], [1.887, 6.649, 17.713], [8.88, 7.131, 18.065], [0.315, 2.172, 22.199], [5.565, 3.292, 21.905], [5.73, 9.684, 17.692], [3.599, 4.613, 19.545], [8.935, 1.885, 18.165], [5.568, 0.766, 21.718], [9.065, 4.758, 23.299], [0.313, 0.798, 23.671], [5.709, 7.082, 18.048], [3.864, 1.81, 15.122], [3.85, 8.432, 17.895], [0.235, 9.901, 19.674], [9.965, 5.712, 11.137], [1.512, 3.993, 12.377], [2.058, 2.057, 18.048], [7.588, 2.227, 14.15], [2.045, 9.679, 17.894], [7.975, 4.528, 16.008], [5.4, 0.164, 15.466], [0.291, 8.402, 18.055], [1.482, 1.922, 15.28], [1.26, 8.624, 14.894], [7.625, 0.364, 15.572], [3.862, 9.896, 19.644], [2.207, 3.999, 14.388]]}, "structure_after_r2SCAN": {"cell_angstrom": [10.5, 10.5, 29.0], "elements": "O Si O O O O O O O O O O O Si Si Si O O Si Si O O O O Si Si O Si Si O Si O Si O O O O Si O Si Si O O O Si O O O O O Si O O O O O O O Si O Si O Si O O Si Si Si Si O O O O Hf O O O Hf O O O Hf O O Hf O O Hf Hf O O Hf O O O O Hf O O O O Hf Hf O Hf O Hf Hf O Hf O O O Hf O O Hf O O Hf O O O Hf Hf O Hf O O O O Hf Hf O O Hf O O O O O Hf O O O Dy O Ag Ag O Ag O Ag Dy Dy Dy O O O O", "tags": "1001100011101111001100100000111001101100011111010110100111100001110011001211212221112211222111111221212222212112122211212211211122122112211122211111111111111111", "positions_angstrom": [[7.304, 8.808, 12.022], [8.002, 7.991, 6.159], [7.133, 3.147, 7.53], [7.933, 6.514, 9.58], [1.152, 4.302, 10.078], [8.863, 3.274, 5.622], [6.727, 7.056, 5.772], [1.797, 2.548, 8.609], [9.566, 7.668, 12.648], [2.901, 4.175, 16.371], [4.668, 4.346, 12.867], [3.029, 1.208, 6.695], [9.595, 10.239, 12.156], [5.722, 9.232, 12.124], [10.06, 1.274, 11.982], [2.364, 8.137, 14.351], [7.755, 9.486, 5.497], [6.931, 1.698, 5.273], [5.176, 4.41, 11.346], [3.319, 7.613, 11.587], [6.109, 5.636, 7.905], [7.339, 0.576, 7.633], [0.207, 1.614, 10.526], [2.779, 5.827, 8.511], [5.842, 5.8, 6.318], [6.678, 1.872, 8.4], [9.803, 2.257, 8.078], [6.895, 0.259, 6.075], [4.614, 9.018, 9.576], [4.908, 1.551, 17.52], [9.896, 7.768, 14.275], [10.271, 7.116, 8.29], [10.006, 3.238, 6.759], [4.849, 7.813, 12.146], [6.658, 3.684, 11.392], [5.298, 10.439, 6.077], [5.637, 5.778, 10.598], [7.964, 2.908, 10.837], [10.113, 4.796, 7.205], [2.876, 5.554, 6.911], [8.895, 7.682, 8.948], [7.279, 1.823, 9.867], [8.626, 2.13, 12.127], [5.352, 9.937, 10.684], [8.873, 8.878, 11.739], [0.563, 1.688, 13.12], [8.03, 8.326, 7.744], [3.906, 3.989, 10.342], [1.516, 6.285, 6.326], [2.756, 6.134, 11.164], [8.582, 10.206, 15.782], [4.183, 9.732, 8.243], [5.387, 10.161, 13.341], [0.881, 2.665, 6.11], [4.234, 6.1, 6.187], [9.257, 8.634, 10.185], [2.388, 8.256, 12.73], [3.238, 8.445, 10.207], [2.672, 5.02, 9.947], [3.01, 3.944, 6.717], [10.464, 6.344, 6.866], [6.355, 4.455, 5.503], [4.367, 0.51, 7.28], [9.221, 3.692, 10.148], [9.916, 0.595, 15.732], [6.311, 6.425, 9.3], [2.219, 2.569, 7.029], [7.271, 3.165, 5.917], [0.283, 2.801, 9.397], [5.657, 7.869, 9.136], [9.401, 7.14, 5.86], [5.075, 1.674, 8.183], [6.669, 6.917, 19.626], [8.422, 9.761, 22.83], [3.151, 6.895, 19.513], [8.799, 8.713, 15.004], [4.921, 8.298, 21.437], [8.453, 5.526, 19.077], [1.422, 0.52, 21.25], [1.422, 3.046, 21.438], [6.672, 0.555, 23.206], [6.677, 8.116, 17.986], [2.6, 6.6, 14.788], [8.324, 4.133, 17.492], [6.671, 7.179, 21.726], [3.17, 5.805, 23.198], [-0.501, 6.245, 14.841], [1.442, 0.234, 19.044], [1.422, 9.763, 22.831], [3.173, 8.613, 23.258], [8.42, 0.515, 21.247], [4.964, 0.233, 19.112], [8.314, 9.533, 17.318], [6.726, 9.595, 19.396], [-0.34, 1.672, 19.537], [4.949, 4.064, 17.832], [6.639, 2.988, 17.901], [3.172, 0.555, 23.201], [1.422, 8.296, 21.439], [6.021, 3.448, 15.489], [4.922, 5.772, 21.245], [3.304, 2.866, 17.946], [3.172, 1.93, 21.731], [8.422, 3.041, 21.442], [4.922, 4.514, 22.827], [6.669, 3.365, 23.256], [3.17, 7.181, 21.728], [-0.535, 2.814, 17.771], [6.671, 8.613, 23.253], [4.127, 3.682, 14.722], [3.218, 1.645, 19.592], [-0.327, 3.362, 23.256], [-0.311, 6.894, 19.558], [4.923, 9.764, 22.83], [8.423, 8.292, 21.438], [-0.331, 5.803, 23.206], [8.437, 0.282, 19.166], [0.134, 3.571, 16.009], [8.425, 5.765, 21.246], [1.432, 5.679, 19.199], [1.416, 5.769, 21.248], [3.172, 3.364, 23.256], [-0.166, 4.387, 18.98], [1.297, 5.219, 15.528], [-0.329, 7.176, 21.732], [6.749, 4.422, 19.395], [4.91, 5.566, 19.143], [3.305, 9.08, 15.257], [-0.328, 8.612, 23.258], [6.671, 5.806, 23.198], [6.602, 1.692, 19.567], [1.421, 4.513, 22.83], [6.67, 1.928, 21.732], [1.326, 6.47, 17.308], [8.271, 6.877, 17.587], [-0.328, 1.927, 21.73], [4.922, 3.047, 21.436], [5.187, 9.442, 17.331], [2.936, 4.352, 19.232], [8.306, 1.65, 17.679], [4.924, 0.521, 21.249], [8.422, 4.512, 22.83], [-0.33, 0.553, 23.202], [5.121, 6.837, 17.596], [3.566, 1.825, 14.96], [3.255, 8.214, 17.505], [-0.381, 9.673, 19.282], [9.68, 5.634, 11.31], [1.263, 3.942, 12.219], [1.471, 1.829, 17.572], [7.385, 2.348, 14.086], [1.428, 9.449, 17.493], [8.035, 4.86, 15.27], [4.986, 0.15, 15.377], [-0.31, 8.168, 17.681], [1.226, 1.81, 15.12], [0.788, 8.506, 14.655], [7.204, 0.365, 15.326], [3.261, 9.673, 19.2], [2.027, 3.93, 14.136]]}, "notes_on_the_results": {"known_limit": "Where our DFT code holds a lanthanide's 4f shell in the core, it uses pslibrary's PAW files with an added f projector. That projector was set by agreement with VASP, so a repeat in VASP isn't wholly independent. "}, "run_times": ["melt and quench of 2 cells with the learned potential PET-MAD, 64 runs (160 atoms): 2,062 to 4,887 s each on 4 vCPUs (AMD EPYC, Intel Xeon).", "r²SCAN relaxation in our DFT code, 120 runs (160 atoms): 135 to 909 s each on 16 vCPUs (AMD EPYC, Intel Xeon).", "HSE06 single point in our DFT code, 3 runs (160 atoms): 547 to 818 s each on 16 vCPUs (AMD EPYC)."]}